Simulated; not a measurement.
{"formula": "AgBi(SeO4)2", "space_group": "I-4", "property": "elastic stiffness", "method": {"name": "r²SCAN, from the stresses under strains of about 1% with the atoms relaxed, at 0 K", "program": "dft", "known_error": "In our tests of r²SCAN on semiconductors and insulators without moments, the bulk modulus was typically 6% from the measured one (167 crystals), and the shear modulus 4%, mostly too high (57)."}, "notes": ["The constants are the independent ones, in Voigt's notation, with x along a and y in the plane of a and b.", "The values leave out spin–orbit coupling.", "The remaining notes are on the crystal's structure and ground state.", "r²SCAN puts Cu's and Ag's filled d levels too high, so such a compound's gap is typically 0.8 to 1.5 eV too narrow, and can close.", "With spin–orbit coupling a gap in r²SCAN is usually too narrow, so it needn't be nearer the real one than the gap without."], "values": {"bulk_modulus_GPa": null, "shear_modulus_GPa": null, "young_modulus_GPa": null, "poisson_ratio": null, "elastically_stable": false, "elastic_constants_GPa": {"C11": 133, "C12": 107, "C13": 70.8, "C33": 128, "C44": 26.0, "C66": 38.6, "C16": 25.7}, "density_g_per_cm3": 6.5}, "structure": {"cell": {"a": 5.12, "c": 11.748}, "sites": [["Ag", "2a", 0, 0, 0], ["Bi", "2c", 0, 0.5, 0.25], ["Se", "2b", 0, 0, 0.5], ["Se", "2d", 0, 0.5, 0.75], ["O", "8g", 0.1276, 0.2372, 0.4216], ["O", "8g", 0.1349, 0.7391, 0.8247]], "relaxed_in": "r²SCAN", "starting_structure": "a calculated one, made by putting other elements into a structure from the Materials Project or the Crystallography Open Database and relaxing it with the learned potential PET-OMat"}, "ground_state": {"method": "r²SCAN", "program": "dft", "energy_above_hull_meV_per_atom": 0, "magnetic_order": "none"}, "notes_on_the_results": {"notes": ["The crystal is mechanically unstable, and has no moduli: a strain in the proportions ε₁ = 1, ε₂ = −1, ε₆ = −1.2 lowers its energy."]}, "run_times": {"this_property": ["r²SCAN relaxation in a fixed cell for the elastic constants, 4 runs (12 atoms, 128 k-points): from 39 s (7 steps) to 83 s (8 steps) on 16 vCPUs (Intel Xeon), summing to 3.4 min.", "r²SCAN relaxation in a fixed cell for the elastic constants (12 atoms, 128 k-points, 1 step): 20 s on 4 vCPUs (Intel Xeon).", "Together these used 56 vCPU-minutes."]}}